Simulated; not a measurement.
{"formula": "Sr3Pt3Zn", "space_group": "Cmcm", "property": "electric field gradients and quadrupole couplings", "method": {"name": "r²SCAN", "program": "dft", "known_error": "These runs use's own PAW data, which differ from the ground state's."}, "notes": ["The gradients are for atoms at rest. Vzz is the tensor's principal value of largest size. A coupling is the size of eQVzz/h, for the isotope's tabulated quadrupole moment Q (Stone, IAEA, INDC(NDS)-0833, 2021). A site's number counts its element's sites in the structure's order.", "Spin–orbit coupling is left out, which can move the gradients at and beside Pt. In our tests it moved some heavy elements' by next to nothing, and Bi's in Bi₂Se₃ by over half."], "caution": "Some of these results are doubtful; see the notes after them.", "values": {"sites": {"Sr1": {"Vzz_1e21_V_per_m2": -1.43, "asymmetry": 0.39, "isotope": "87Sr", "quadrupole_coupling_size_MHz": 10.5, "highest_NQR_line_MHz": 1.74}, "Sr2": {"Vzz_1e21_V_per_m2": 7.07, "asymmetry": 0.52, "isotope": "87Sr", "quadrupole_coupling_size_MHz": 52.2, "highest_NQR_line_MHz": 8.5}, "Pt1": {"Vzz_1e21_V_per_m2": -34.5, "asymmetry": 0.58, "Vzz_axis": "along c"}, "Pt2": {"Vzz_1e21_V_per_m2": -28.4, "asymmetry": 0.9, "Vzz_axis": "towards a neighbouring Pt"}, "Zn": {"Vzz_1e21_V_per_m2": 9.48, "asymmetry": 0.67, "isotope": "67Zn", "quadrupole_coupling_size_MHz": 28.0, "highest_NQR_line_MHz": 7.82}}}, "structure": {"cell": {"a": 4.371, "b": 10.954, "c": 14.32}, "sites": [["Sr", "4c", 0, -0.0005, 0.25], ["Sr", "8f", 0, 0.2818, 0.1051], ["Pt", "4c", 0, 0.6945, 0.25], ["Pt", "8f", 0, 0.4279, 0.5826], ["Zn", "4a", 0, 0, 0]], "relaxed_in": "r²SCAN", "starting_structure": "a calculated one from the Alexandria database"}, "ground_state": {"method": "r²SCAN", "program": "dft", "energy_above_hull_meV_per_atom": 4, "magnetic_order": "none"}, "notes_on_the_results": {"notes": ["By Löwdin's projections in the DFT code, Pt1's d orbitals hold 9.14 electrons, and dxy + dx²−y² − (dxz + dyz)/2 − dz² is +0.09, with z along the axis of Vzz; Pt2's d orbitals hold 9.21 electrons, and dxy + dx²−y² − (dxz + dyz)/2 − dz² is +0.09, with z along the axis of Vzz. These counts move charge from anions to cations, so they compare only between sites with like neighbours, and to about 0.03 electron. A positive imbalance makes Vzz more positive, but uneven p orbitals, which aren't counted, often outweigh it.", "The gradient at Pt1 and Pt2 is what is left of large parts that cancel.", "At Sr1, Sr2 and Zn, a coarser mesh of k-points may change the gradient by up to a quarter, or by 0.04 × 10²¹ V/m² where it is small.", "We haven't compared a gradient at Pt1 and Pt2 with measurement, so the known error doesn't cover it.", "Where the asymmetry is near 1, Vzz's sign and axis say little."]}, "run_times": {"this_property": ["r²SCAN single point with electric field gradients (14 atoms, 648 k-points): 2.6 min on 4 vCPUs (Intel Xeon).", "r²SCAN single point with electric field gradients on a coarser k-mesh as a check (14 atoms, 288 k-points): 57 s on 4 vCPUs (Intel Xeon).", "r²SCAN single point (14 atoms, 288 k-points): 19 s on 16 vCPUs (AMD EPYC).", "Together these used 19 vCPU-minutes."]}}